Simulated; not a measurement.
{"formula": "Mg6Pd5Sb", "space_group": "Immm", "property": "relaxed structure and formation energy", "method": {"name": "r²SCAN", "program": "dft", "known_error": "On alloys and other crystals with few anions or none in our tests, it missed measured formation enthalpies by 0.05 eV per atom and volumes by 1.5% on average. Its competing phases and elements may have used any of our builds. Put on one zero, their energies agreed within 0.13 meV per atom in nine of ten, but about one magnetic run in fifty ended in another state."}, "notes": ["The values with spin–orbit coupling rest on a further run, with no atom moved. All the others leave it out.", "The hull is built from a list of measured and predicted phases of these elements, in the same method. Most of those were relaxed by a learned potential and then loosely by DFT, which in a few left the potential's cell as it was.", "In our tests the cohesive energies of 22 transition metals missed by 0.4 eV per atom on average, and a compound carries its elements' errors in proportion.", "The states at the Fermi level are averaged over about 0.1 eV.", "A label such as Mg1 counts that element's sites, in the structure's order.", "The formation energy is relative to hcp Mg, fcc Pd (ferromagnetic in r²SCAN, unlike the real metal; the moments lower that metal by about 10 meV per Pd atom) and rhombohedral Sb.", "Our list of phases has no other structure of this formula, so none was compared."], "structure": {"cell": {"a": 4.415, "b": 6.837, "c": 13.38}, "sites": [["Mg", "4g", 0, 0.2213, 0], ["Mg", "8l", 0, 0.2652, 0.3267], ["Pd", "2b", 0, 0.5, 0.5], ["Pd", "4i", 0, 0, 0.169], ["Pd", "4j", 0.5, 0, 0.3374], ["Sb", "2c", 0.5, 0.5, 0]], "relaxed_in": "r²SCAN", "before_relaxation": {"source": "a calculated one from the Alexandria database", "space_group": "Immm", "cell": {"a": 4.54, "b": 6.644, "c": 13.714}, "sites": [["Mg", "4g", 0, 0.2236, 0], ["Mg", "8l", 0, 0.2634, 0.3255], ["Pd", "2b", 0, 0.5, 0.5], ["Pd", "4i", 0, 0, 0.1681], ["Pd", "4j", 0.5, 0, 0.3384], ["Sb", "2c", 0.5, 0.5, 0]]}}, "values": {"formation_energy_eV_per_atom": -0.619, "energy_above_hull_meV_per_atom": 66, "cohesive_energy_eV_per_atom": 3.39, "band_gap_eV": 0.0, "states_at_fermi_level_per_eV_per_atom": 0.29, "unenhanced_sommerfeld_coefficient_mJ_per_K2_per_mol_of_atoms": 0.67, "density_g_per_cm3": 6.58, "volume_Å3_per_atom": 16.83, "magnetic_order": "none", "formation_energy_with_spin_orbit_eV_per_atom": -0.614, "band_gap_with_spin_orbit_eV": 0.0, "states_at_fermi_level_with_spin_orbit_per_eV_per_atom": 0.29, "dimensions_of_bonding": 3, "is_polar": false, "nearest_neighbours_Å": {"Mg–Pd": 2.68, "Mg–Sb": 2.92}, "neighbours": {"Mg1": "6 Pd (2 at 2.68, 2 at 2.72 and 2 at 2.89 Å), 2 Sb at 2.92 Å and 5 Mg (1 at 3.03 and 4 at 3.20 Å)", "Mg2": "7 Pd at 2.72 to 2.86 Å, 1 Sb at 2.94 Å and 5 Mg (2 at 3.02, 2 at 3.20 and 1 at 3.21 Å)", "Pd1": "8 Mg (4 at 2.68 and 4 at 2.82 Å) and 4 Pd at 3.16 Å", "Pd2": "8 Mg (2 at 2.72, 4 at 2.73 and 2 at 2.78 Å) and 4 Pd (2 at 3.15 and 2 at 3.16 Å)", "Pd3": "8 Mg (2 at 2.72, 4 at 2.86 and 2 at 2.89 Å), 2 Sb at 3.10 Å and 2 Pd at 3.15 Å", "Sb": "8 Mg (4 at 2.92 and 4 at 2.94 Å) and 4 Pd at 3.10 Å"}, "lowest_mixture_of_other_formulas": [{"formula": "MgPd", "space_group": "Pm-3m", "share_of_atoms": 0.778, "formation_energy_eV_per_atom": -0.717, "structure_is_from": "the Materials Project"}, {"formula": "Mg3Sb2", "space_group": "Ia-3", "share_of_atoms": 0.139, "formation_energy_eV_per_atom": -0.517, "structure_is_from": "the Materials Project"}, {"formula": "MgPdSb", "space_group": "F-43m", "share_of_atoms": 0.083, "formation_energy_eV_per_atom": -0.668, "structure_is_from": "the Materials Project"}], "energy_above_that_mixture_meV_per_atom": 66}, "notes_on_the_results": {"notes": ["DFT reaches this structure both by itself and after a learned potential has taken the relaxation's first steps. No distortion of lower symmetry was looked for, except any that an order of spins or orbitals brings, so the crystal may be unstable against one.", "The Mg₃Sb₂ in the mixture lies 21 meV per atom below its usual form, which is in space group P-3m1 (COD 1539534).", "No lower state came from starting with parallel spins."]}, "run_times": {"relaxation_and_ground_state": ["The learned potential PET-MAD, first guess at the structure, which DFT may not use (12 atoms): 13 s on 4 vCPUs (Intel Xeon).", "r²SCAN single point, 6 runs (12 atoms): from 13 s (48 k-points, spin-polarised) to 29 s (432 k-points) on 4 vCPUs, summing to 1.9 min.", "r²SCAN relaxation, 2 runs (12 atoms): 16 s (192 k-points, 8 steps) and 16 s (432 k-points, 5 steps) on 16 vCPUs (AMD EPYC).", "r²SCAN relaxation (12 atoms, 64 k-points, 4 steps): 16 s on 4 vCPUs (Intel Xeon).", "r²SCAN single point with band energies (12 atoms, 243 k-points, bands at 171 k-points): 12 s on 16 vCPUs (AMD EPYC).", "r²SCAN single point with density of states (12 atoms, 135 k-points, 1,080-point k-mesh for the density of states): 12 s on 16 vCPUs (AMD EPYC).", "r²SCAN+SOC single point with density of states (12 atoms, 135 k-points, 1,080-point k-mesh for the density of states): 47 s on 16 vCPUs (AMD EPYC).", "Together these used 37 vCPU-minutes."]}}